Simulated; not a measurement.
{"formula": "MgZnO2", "space_group": "P3m1", "property": "point defect", "of": {"defect": "O vacancy", "site": ["O", "1a", 0, 0, 0.6131]}, "method": {"name": "DD-RSH-CAM supercell at one k-point, with the atoms held where r²SCAN left them after a search in PBEsol, and corrected for its size", "program": "VASP 6.6.1, with our DFT code for the band gap and the permittivities, and pydefect 0.10.1 for the correction", "known_error": "Seven anion vacancies' levels were 0.2 eV from measured ones on average."}, "notes": ["The remaining notes are on the crystal's structure and ground state.", "The gap of an oxide of Zn, Cd, In or tetravalent Sn in r²SCAN is often half the real one."], "caution": "Some of these results are doubtful; see the notes after them.", "values": {"host_band_gap_eV": 5.43, "stable_charges": [2, 1, 0], "further_charges_may_be_stable": true, "transition_levels": [{"charges": "+2/+1", "above_valence_band_eV": 3.39, "below_conduction_band_eV": 2.04}, {"charges": "+1/0", "above_valence_band_eV": 3.43, "below_conduction_band_eV": 2.0}]}, "structure": {"cell": {"a": 3.261, "c": 5.128}, "sites": [["Mg", "1a", 0, 0, 0], ["Zn", "1b", "1/3", "2/3", 0.4939], ["O", "1a", 0, 0, 0.6131], ["O", "1b", "1/3", "2/3", 0.1078]], "relaxed_in": "r²SCAN", "starting_structure": "a calculated one from the Materials Project"}, "ground_state": {"method": "r²SCAN", "program": "our DFT code", "energy_above_hull_meV_per_atom": 53, "magnetic_order": "none"}, "notes_on_the_results": {"notes": ["Charges from +2 to 0 were calculated, in a supercell of 72 atoms whose images lie 9.8 Å apart. There, at one mean-value k-point, away from Γ, VASP relaxed eight defect structures with PBEsol, and then, with r²SCAN, the best at each charge that the defect held. A relaxation stops, often at its first step in the second functional, once it is predicted to gain under 4 meV more in the first or 8 meV in the second, and that gain is counted. One that runs out of steps may have up to 50 meV left. The size correction (after Kumagai and Oba) uses a static permittivity of 7.0 to 7.5 by axis. Of two sites it is on the one that is lowest at a charge of +2, by 1.46 eV in PBEsol. Its other charges were started only there, and on another site its levels may differ.", "VASP then ran DD-RSH-CAM on three of the defect's structures and on the perfect cell, with the atoms held. Those are the states that were stable in r²SCAN or might become so, and the hybrid hasn't tested any other charge. The valence-band top is the perfect cell's highest level, moved by r²SCAN's step from its k-point to the true top, and the gap of 5.4 eV is DD-RSH-CAM's by our DFT code. DD-RSH-CAM's share of exact exchange falls from 100% at short range to 29% at long range, which is the inverse of the crystal's electronic permittivity, and is half way between at 0.3 Å.", "As the Fermi level rises through the gap, the defect's charge goes from +2 to +1, then 0. (+2/+1) lies 3.39 eV above the valence-band top and 2.04 eV below the conduction-band bottom. (+1/0) lies 3.43 eV above the valence-band top and 2.00 eV below the conduction-band bottom. No negative state was found to be stable in the gap.", "Counting from the valence-band top, the study from r²SCAN's energies, in HSE06's gap of 3.5 eV, has (+2/0) at 1.94 eV. That puts (+2/0) 1.60 eV below HSE06's conduction-band bottom.", "At a charge of +2, its nearest Mg (at first 1.98 Å away) moves about 0.75 Å outwards, and its 3 nearest Zn (at first 1.98 Å away) move about 0.4 Å outwards. At a charge of +1, with one unpaired electron and 62% of the atoms' spin on three Zn and three O, its nearest Mg (at first 1.98 Å away) moves about 0.65 Å outwards, and its 3 nearest Zn (at first 1.98 Å away) move about 0.05 Å outwards. At a charge of 0, its nearest Mg (at first 1.98 Å away) moves about 0.1 Å outwards, and its 3 nearest Zn (at first 1.98 Å away) move about 0.2 Å inwards.", "No run was made at a negative charge, since the search stops where PBEsol shows no level of the defect's own for more electrons, so such a state isn't ruled out.", "The charge +1 is stable by only 0.02 eV, which is within this method's error, so it may not be stable at all. In our tests on nine oxides of Zn, Cd or main-group metals, DD-RSH-CAM's gap was always wider than the measured one, by 0.7 eV on average. So this gap may be too wide, and levels may lie nearer one edge or both than is given.", "Another form of this crystal is 3 meV per atom lower, so this one may be unstable to a distortion that this supercell can't hold."]}, "run_times": {"this_property": ["Our DFT code, r²SCAN DFPT permittivity and Born charges with their ground state (4 atoms, 384 k-points, further k-points of its own for the field's response): 14 s on 4 vCPUs (AMD EPYC).", "Our DFT code, RPA@r²SCAN dielectric matrix at one q-point with its ground state (4 atoms, 9 k-points, 424 empty bands, 150 eV screening cutoff): 4 s on 4 vCPUs (AMD EPYC).", "Our DFT code, DD-RSH-CAM single point (4 atoms, 240 k-points): 16 s on 16 vCPUs (AMD EPYC).", "Our DFT code, r²SCAN single point (4 atoms, 240 k-points): 5 s on 4 vCPUs (AMD EPYC).", "Our DFT code, HSE06 single point (4 atoms, 240 k-points): 8 s on 16 vCPUs (AMD EPYC).", "Our DFT code, r²SCAN single point with band energies (4 atoms, 450 k-points, bands at 4 k-points): 6 s on 4 vCPUs (AMD EPYC).", "Our DFT code, r²SCAN DFPT Γ-point phonons, permittivity and Born charges with their ground state (4 atoms, 384 k-points, further k-points of its own for the field's response): 30 s on 4 vCPUs (Intel Xeon Platinum 8488C).", "pydefect, finite-size charge corrections, 9 runs: 1 to 3 s each on 4 vCPUs (AMD EPYC), summing to 18 s.", "Its runs, timed or not, include those on the perfect crystal, and the semilocal search for the defect's structures."]}}